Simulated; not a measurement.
{"formula": "NaTlPu2Cl8", "space_group": "P2/m", "property": "orbital make-up of the electronic states", "method": {"name": "r²SCAN+U (U = 1 eV on Pu), with Löwdin's projections of the states", "program": "dft", "known_error": "We haven't tested it with a U on an f shell, and without a U another choice of orbitals often changes a share by 10 to 60% of itself, and typically moves a centre by 0.1 eV, or by 0.3 for an early metal's d and 0.7 for a metal's p."}, "notes": ["The DFT code projects the states on free atoms' orbitals, made orthogonal by Löwdin's method, and our own script averages over energy, so counts and shares are approximate.", "A shell's centre is the mean energy of the middle 80% of its filled states, over all its element's atoms, and its marks are the means around their 10% and 90% points. Its count includes its share of the bonds, so a formally empty shell has one too.", "Energies are from the valence-band top, and states are counted down to −12 eV, or −17 for Tl 6s, Tl 6p, Pu 6d and Cl 3p. A shell may have gaps between its marks, so its centre is a mean and needn't be a level. Weight in a distant band can pull a mark far out, and the centre too.", "The U lowers the filled states of the shell that it acts on and raises the empty ones, so these figures depend on its size.", "In reality the 5f states of Pu are much changed by spin–orbit coupling and by correlation, which are left out, so their figures are only a rough guide.", "The shares of the highest filled and the lowest empty state are means over any states that are degenerate with them. Those within 0.3 eV can differ, since a flatter band nearby can outweigh that state.", "The rest of the states lies in shells that aren't named, such as most elements' outer s, or in no orbital, as between the atoms. Most metals' empty p shells aren't projected on, so their neighbours' counts and shares take in part of that weight.", "The d shell of Pu is wide enough to take in part of the neighbours' states, so its weight in the filled states can be too high.", "These states are calculated without spin–orbit coupling, which would split Tl 6p.", "The remaining notes are on the crystal's structure and ground state.", "With spin–orbit coupling a gap in r²SCAN+U is usually too narrow, so it needn't be nearer the real one than the gap without.", "r²SCAN+U can choose the wrong magnetic order, or give one to a crystal that really has none."], "caution": "The crystal's structure or ground state is in some doubt; see the notes after the results.", "values": {"filled_shells": {"Tl 6s": {"electrons_per_atom": 2.0, "centre_eV": -3.16, "lower_mark_eV": -4.7, "upper_mark_eV": -0.6}, "Tl 6p": {"electrons_per_atom": 0.7, "centre_eV": null, "lower_mark_eV": null, "upper_mark_eV": -1.9}, "Pu 6d": {"electrons_per_atom": 1.7, "centre_eV": null, "lower_mark_eV": null, "upper_mark_eV": -2.3}, "Pu 5f": {"electrons_per_atom": 5.2, "centre_eV": -0.49, "lower_mark_eV": -2.1, "upper_mark_eV": 0.0}, "Cl 3p": {"electrons_per_atom": 5.4, "centre_eV": -2.52, "lower_mark_eV": -3.6, "upper_mark_eV": -1.5}}, "shares_within_0.3_eV_of_the_valence_band_top_percent": {"Pu 5f": 88, "Cl 3p": 10, "Tl 6s": 1, "the rest": 1}, "shares_within_0.3_eV_of_the_conduction_band_bottom_percent": {"Pu 5f": 92, "Cl 3p": 6, "the rest": 1}, "shares_of_the_highest_filled_state_percent": {"Pu 5f": 97, "Cl 3p": 2, "the rest": 1}, "shares_of_the_lowest_empty_state_percent": {"Pu 5f": 95, "Cl 3p": 4, "the rest": 1}}, "structure": {"cell": {"a": 6.619, "b": 8.678, "c": 6.674, "beta": 93.46}, "sites": [["Na", "1a", 0, 0, 0], ["Tl", "1b", 0, 0.5, 0], ["Pu", "2l", 0.5, 0.244, 0.5], ["Cl", "2m", 0.2795, 0, 0.6482], ["Cl", "2n", 0.2826, 0.5, 0.6249], ["Cl", "4o", 0.2566, 0.2254, 0.1666]], "relaxed_in": "r²SCAN+U (U = 1 eV on Pu)", "starting_structure": "a calculated one from the Alexandria database"}, "ground_state": {"method": "r²SCAN+U", "program": "dft", "energy_above_hull_meV_per_atom": 62, "magnetic_order": "antiferromagnetic"}, "notes_on_the_results": {"notes": ["Part of Tl 6p lies far down, among the s bands, which pull its lower mark down to −14.5 eV, and can pull its centre too, which comes out at −4.85 eV, so neither is given as a value.", "Part of Pu 6d lies far down, among the s bands, which pull its lower mark down to −14.8 eV, and can pull its centre too, which comes out at −5.52 eV, so neither is given as a value.", "The remaining notes are on the crystal's structure and ground state.", "The ground state's moments on plutonium are the spins alone, without the orbital moments that spin–orbit coupling brings. The real moments on plutonium, and their order, may be quite different, or they may vanish.", "The electrons with a U may settle in several states, and this is the lowest that a search found in this cell."]}, "run_times": {"this_property": ["r²SCAN+U single point with density of states (12 atoms, 48 k-points, 567-point k-mesh for the density of states, spin-polarised): 3.4 min on 16 vCPUs (Intel Xeon)."]}}